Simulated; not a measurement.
{"step": "CH3CH2CH* → CH3CH2C* + H*", "face": "Ru(10-15)", "about": "Part of a network of reactions for the thermal atomic layer deposition of Ru on itself. The slab was cut from the crystal at rev-vdW-DF2's lattice (a = 2.711, c = 4.276 Å), and is 7.2 Å thick, with its lowest 50% of atoms held. It has narrow (0001) terraces, between steps of both close-packed sorts. In rev-vdW-DF2's tests of this slab with Cl, CO and an adatom, a finer k-mesh than the energies' moved an energy of adsorption by up to 0.01 eV (0.6%), a wider cell (where the site was the same) by 0.01 eV (0.6%), and more held layers by 0.13 eV (7.0%), where the percentages are of those energies' mean size.", "method": "Plane-wave PAW DFT in our DFT code. rev-vdW-DF2 made the structures and vibrations, from starts that learned potentials proposed, and r²SCAN+rVV10, optB88-vdW and RPBE are single points on those structures. optB88-vdW is close kin to rev-vdW-DF2, so their agreement shows little, and RPBE has no dispersion, so it binds large fragments too weakly. A star marks what is adsorbed. Each fragment is alone in its cell on a clean face, where a film that grows is crowded and rough. Energies are electronic, with no zero-point energy unless they say so. The slab is Ru80, with its lowest 40 atoms held, in a cell of 1.35 nm² by 25 Å, with a dipole correction. Its k-mesh is 2×2 shifted for structures and 3×3 for energies, which are extrapolated from a Gaussian smearing of 0.2 eV. Each energy had a search for lower electronic states. rev-vdW-DF2's also tested for a magnet, and the other methods have spin only where it found one. Wavenumbers are with the slab held still, so by the reduced mass the stretch of a bond to one of its atoms is too low, by up to about half where that atom is much the lighter. Reactants and products are each at their lowest found, and apart, from runs that aren't among those timed here. Atoms count as bonded within 1.22 times the sum of their covalent radii plus 0.1 Å, and hollows of different stacking aren't told apart.", "search": "The learned potential PET-MAD began 18 scans and 40 guesses with the bonds half made, and refined the lowest, which it also tried at 24 other places. Another learned potential climbed from 32 copies of the lowest tops. DFT tried 4 of the lowest paths, and a lower one may exist. Moves between sites and conformers are taken to be faster than the step. One calculator jumped between all these structures, which is the likely cause of any warning on its trajectory's energy.", "known_errors": ["Against 15 barriers of small molecules on Ru, Rh, Ir and NiAl, derived from measurements (three are those of functionals that match molecular beams, one of them RPBE), the mean absolute error was 0.41 eV (46% of the mean size) in rev-vdW-DF2, 0.50 (55%) in r²SCAN+rVV10, 0.35 (39%) in optB88-vdW and 0.16 (18%) in RPBE. On average rev-vdW-DF2 put the 7 from the gas 0.56 eV (77%) too low, the 5 splittings on the surface 0.29 eV (31%) too low and the 3 recombinations 0.28 eV (22%) too high. In rev-vdW-DF2, 29 differences between them of over 0.2 eV (0.87 on average) were 58% off, and 86% had the right sign. So rev-vdW-DF2 missed our pass mark (0.2 eV and 25%, with differences under 50% off and 85% right in sign). RPBE met it. Trends between faces are barely tested. No measured case had a halogen, a precursor or a large ligand, or was on Mo or a silicide.", "A random 162 steps were searched again on PET-MAD alone, about three times as hard and from another seed. In rev-vdW-DF2 its top was over 0.1 eV lower (about 14% of a typical barrier) in 24, and that much higher in 11. Only 10 of the lower ones were converged saddles that lead to the products, and those were at most 0.5 eV lower.", "As a test of the program alone, VASP made r²SCAN+rVV10 single points on the same structures for 1099 steps of smaller fragments without spin. Its barriers differed from our DFT code's by a mean 0.004 eV (0.6% of their mean size), and by at most 0.03."], "outcome": "The top is a saddle that was converged on DFT's forces, with a negative curvature along its mode. DFT relaxations from its two sides gave the structures before and after it. Those could stop at 0.05 eV/Å, so either may be a shelf and no true minimum.", "top_above_the_reactants_eV": {"rev-vdW-DF2": 0.11, "r²SCAN+rVV10": 0.11, "optB88-vdW": 0.25, "RPBE": 0.16, "range": "0.14 eV, 89% of their mean size (0.14 eV without RPBE)"}, "reaction_energy_eV": {"rev-vdW-DF2": -0.63, "r²SCAN+rVV10": -0.73, "optB88-vdW": -0.5, "RPBE": -0.32, "range": "0.41 eV, 75% of their mean size (0.23 eV without RPBE)", "signs": "agree"}, "rates": {"about": "By transition-state theory, at kT/h over the highest in free energy of the top and the two sides, with no tunnelling, diffusion or count of equivalent paths. Where two fragments meet, a constant is per site, and is to be multiplied by both coverages. The adsorbate's atoms vibrate harmonically on a rigid slab, with imaginary modes and those under 50 cm⁻¹ raised to that, which understates the entropy of what is loosely bound.", "°C": [200, 300, 400], "forward": {"rev-vdW-DF2_zero_point_change_to_the_top_eV": -0.11, "rev-vdW-DF2_prefactor_over_the_top_at_300_°C_per_s": "4.2e+12", "log10_rate_constant_per_s": {"rev-vdW-DF2": [12.5, 12.6, 12.6], "r²SCAN+rVV10": [12.5, 12.6, 12.7], "optB88-vdW": [11.1, 11.4, 11.6], "RPBE": [12.0, 12.2, 12.3], "range": [1.4, 1.2, 1.1], "range_without_RPBE": [1.4, 1.2, 1.1]}}, "backward": {"rev-vdW-DF2_zero_point_change_to_the_top_eV": 0.03, "rev-vdW-DF2_prefactor_over_the_top_at_300_°C_per_s": "5.6e+12", "log10_rate_constant_per_s": {"rev-vdW-DF2": [4.4, 5.9, 6.9], "r²SCAN+rVV10": [3.4, 5.1, 6.2], "optB88-vdW": [4.5, 5.9, 7.0], "RPBE": [7.3, 8.3, 8.9], "range": [3.9, 3.2, 2.7], "range_without_RPBE": [1.1, 0.8, 0.8]}}}, "in_rev-vdW-DF2": {"apart": {"CH3CH2CH*": "C to 2 Ru", "CH3CH2C*": "C to 4 Ru", "H*": "H to 2 Ru"}, "along_the_path": {"before": {"eV_against_the_top_on_the_structures_mesh": -0.13, "parting_C1–H2_Å": 1.21, "bonded": "C to 3 Ru; H to 1 Ru"}, "top": {"eV_against_the_top_on_the_structures_mesh": 0.0, "parting_C1–H2_Å": 1.57, "bonded": "C to 3 Ru; H to 1 Ru"}, "after": {"eV_against_the_top_on_the_structures_mesh": -0.53, "parting_C1–H2_Å": 3.14, "bonded": "C to 3 Ru; H to 3 Ru"}}, "at_the_top": {"bonds_to_the_slab_Å": {"C1–Ru(s)": [2.05, 2.05, 2.11], "H2–Ru(s)": [1.66]}, "own_bonds_Å": {"C1–C3": 1.51, "C3–H4": 1.1, "C3–H5": 1.1, "C3–C6": 1.53, "C6–H7": 1.1, "C6–H8": 1.1, "C6–H9": 1.1}, "bader_charge_e": -0.41, "bader_charges_e": {"C1": -0.46, "H2": -0.05, "C3": 0.07, "H4": 0.01, "H5": 0.01, "C6": 0.03, "H7": -0.01, "H8": 0.0, "H9": -0.01}, "work_function_eV": {"clean": 4.87, "with_it": 4.57}, "d_band_centre_of_the_bonded_atoms_when_clean_eV": -1.42, "largest_move_of_a_slab_atom_Å": 0.08, "wavenumbers_cm-1": "671i 52 96 131 203 237 349 438 444 519 760 917 1027 1028 1096 1226 1271 1356 1411 1438 1439 1905 2904 2932 2934 2993 3014", "structure_Å": "C1 0.00 0.00 1.15; H2 1.54 0.16 0.89; C3 0.15 0.02 2.65; H4 0.65 0.95 2.96; H5 0.81 -0.81 2.96; C6 -1.22 -0.10 3.34; H7 -1.72 -1.04 3.06; H8 -1.10 -0.09 4.43; H9 -1.88 0.73 3.05; Ru(s) 1.04 0.11 -0.69; Ru(s) -0.90 -1.46 0.02; Ru(s) -1.20 1.22 0.02"}}, "run_times": ["a search for a fragment's poses with the learned potential PET-MAD (89 atoms): 545 s on 16 vCPUs (Intel Xeon).", "a search for a step's saddles with the learned potential PET-MAD (89 atoms): 1,014 s on 16 vCPUs (AMD EPYC).", "rev-vdW-DF2 search for a saddle and its ends in our DFT code, with the learned potential PET-MAD choosing the steps, 2 runs (89 atoms): 473 to 1,167 s each on 16 vCPUs (AMD EPYC, Intel Xeon).", "rev-vdW-DF2 relaxation of a slab in our DFT code (80 atoms): 45 s on 16 vCPUs (AMD EPYC).", "rev-vdW-DF2 single point on a slab in our DFT code, with a search for lower electronic states, 3 runs (80 to 89 atoms): 31 to 601 s each on 16 vCPUs (AMD EPYC).", "r²SCAN+rVV10 single point on a slab in our DFT code, with a search for lower electronic states, 2 runs (80 to 89 atoms): 170 to 233 s each on 16 vCPUs (AMD EPYC).", "optB88-vdW single point on a slab in our DFT code, with a search for lower electronic states, 2 runs (80 to 89 atoms): 45 to 63 s each on 16 vCPUs (AMD EPYC).", "RPBE single point on a slab in our DFT code, with a search for lower electronic states, 2 runs (80 to 89 atoms): 39 to 123 s each on 16 vCPUs (AMD EPYC, Intel Xeon).", "searches for saddles and their ends with a learned potential, and not DFT (89 atoms): 25 s on one shared H100.", "rev-vdW-DF2 force constants of an adsorbate by finite differences in our DFT code, 2 runs (89 atoms): 596 to 939 s each on 16 vCPUs (AMD EPYC, Intel Xeon)."]}